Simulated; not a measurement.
{"property": "core-level binding energies and their shifts (XPS)", "surface": "bare β-Si₃N₄(0001)", "species": "H2 (hydrogen), after a reaction on the surface. It is split into H (bonded to the surface's N) and H (bonded to the surface's Si). Within the adsorbate 1 H–H bond opened.", "structure_from": "r²SCAN+rVV10 in our DFT code relaxed it, after a search with a learned potential. That search was for the whole adsorbate and met this product on the way, so other products may lie lower, and the barrier to it wasn't calculated.", "series": ["Core levels of the products of the adsorption of light diatomic gases on bare β-Si₃N₄(0001), changing the molecule", "Core levels of the products of the adsorption of H2 on β-Si₃N₄(0001), changing how the surface is ended"], "slab": "The slab was cut from the bulk crystal, with five atomic planes. Its lowest layers are held at the bulk's places, and their cut bonds are capped with H. Its top was annealed with the learned potential PET-MAD-S 1.6, and r²SCAN+rVV10 then chose among several forms. Here its cell has 45 Si, 60 N and 20 H in all, on 1.50 nm², which makes 0.67 of the added species per nm². This is the cleaved face, whose threefold Si and twofold N atoms have states in the gap. The crystal's own narrow channels run straight through the slab, to its held back. The clean face is metastable, as a rearranged form of a slab of 123 atoms lies about 1.5 eV lower in r²SCAN+rVV10.", "definition": "A binding energy is the energy that takes one electron out of that atom's core shell, with the other electrons relaxed and the nuclei held, as in the main line of an X-ray photoelectron spectrum (XPS). It counts from the clean face's vacuum level, with the substrate's own lines held where they are on the clean face, as spectra are aligned in practice. A measured spectrum counts from the sample's Fermi level, and so lies several eV lower, so it's the distances between the lines here, the substrate's included, that compare with one. A shift is this line less the other, so that a positive one is a higher binding energy. Its initial-state part is the change in the depth of the shell's Kohn–Sham level without a hole, and its final-state part is the rest, which is negative where the hole is better screened. Satellites, multiplets and vibrations are left out.", "method": "Plane-wave PAW DFT in VASP 6.6.1, in r²SCAN, HSE06 and PBEsol, all on that one structure, with a cutoff of 450 eV, real-space projectors, Gaussian smearing of 0.05 eV, the Γ point, and the Coulomb kernel cut off across the vacuum. The PAW files are Si_GW, N_GW and H. Each energy is the difference of two self-consistent total energies, with and without the hole (ΔSCF). The hole is spherical and has no spin, and the rest of the core is frozen. The runs have no spin. The electron leaves the slab. Our own classical correction turns the thin slab, with a hole in every cell, into a thick solid with one hole. It treats the hole as a charge in a layered dielectric (after Komsa and Pasquarello, Phys. Rev. Lett. 110, 095505, 2013), whose permittivity is the slab's own answer to a field in r²SCAN. With a hole the bands' fillings are held, with few or no empty bands, so VASP's warnings of too few bands and of their order are expected. The energy is minimised until a step gains under 3 meV, or for at most 16 steps (twice, if those still gain over 30), in PBEsol from the ground state's orbitals, and then in each other functional from the last one's. That aims at the state which grows out of the ground state, though where the hole pulls an empty level down, electrons can drift into it. Charges are Bader's, from critic2, and count the hole's own. They're only a rough guide to a shift, since a hole makes its atom's basin swell, and the border between two atoms of one element moves easily. So a species' gain of Bader electrons overstates what the hole draws from the slab, most of all where its atom is bonded to the surface. A bond here is a distance within about 0.4 Å of the sum of two covalent radii.", "scale": "The calculation gives only differences, so each functional is made to match one measured line of each element, which no shift depends on: Si 2p3/2 at 107.1 eV in SiH4 gas (our estimate from the 107.3 eV that Ozaki et al., 2016 give for Si 2p, which we take for the doublet's centre); N 1s at 405.52 eV in NH3 gas (as given by Jana and Herbert, 2023).", "known_errors": "Our lab check was on OH, water and small molecules on oxides, half of them on TiO₂. r²SCAN missed 14 measured shifts between two lines of one element in one sample by 0.30 eV on average, or 11% of their mean size (HSE06 by 0.31 eV and PBEsol by 0.29 eV), and by 1.1 at most, and had the right sign in 14 of the 14 of 0.2 eV or more. It missed 4 distances between lines of unlike elements by 0.34 eV on average, or 0.16% (HSE06 by 0.26 eV and PBEsol by 0.53 eV), and by 0.5 at most. That met our own marks. It had no case like this one, with such a species on this sort of substrate, so these values' errors may be larger. On the molecules by which we chose the PAW files, r²SCAN's shifts differed on average from those of all-electron PySCF, whose whole core relaxes, by 0.18 eV for Si (7%; 6 molecules; 0.11 eV in the final-state part alone) and 0.04 eV for N (1%; 8 molecules; 0.02 eV in the final-state part alone). In tests on a few insulators and semiconductors, a line moved by 0.03 eV on average and 0.16 at most with the holes twice as far apart, at the same coverage (21 holes, in PBEsol); by 0.03 eV on average and 0.10 at most with a thicker slab (9 holes, in PBEsol); by 0.01 eV on average and 0.08 at most with a finer k-mesh (15 holes, in PBEsol); by 0.03 eV on average and 0.13 at most with a cutoff of 600 eV and exact projectors (9 holes, in r²SCAN). Between our thin slabs of one compound, the distance of the substrate's own lines from each other varies by up to about 0.4 eV (0.7 in SrTiO₃). No shift of a surface species from a free molecule was checked against measurements, and such a one also has the error of the face's vacuum level. The lines are for this coverage, and include the field of the species in the other cells. In three PBEsol tests outside metals, a quarter of the coverage moved a line by 0.14 to 0.37 eV, or 14 to 27% of the species' change to the vacuum level. A line also depends on its structure: bonds 0.02 Å shorter moved one molecule's Hf 4f by 0.22 eV.", "substrate": {"about": "Its own lines are of a hole on one atom near the clean slab's middle, which is only 3 Å under its outermost atoms, moved by their initial-state shifts to the mean of that element's atoms there.", "binding_energy_eV": {"Si 2p3/2": {"r²SCAN": 106.81, "HSE06": 106.81, "PBEsol": 106.73}, "N 1s": {"r²SCAN": 402.64, "HSE06": 402.66, "PBEsol": 402.81}}, "standard_deviation_of_those_atoms'_levels_in_r²SCAN_eV": {"Si": 0.15, "N": 0.25}, "electronic_permittivity_in_the_slab's_middle_in_r²SCAN": 4.3, "change_of_the_vacuum_level_from_the_clean_face's_in_r²SCAN_eV": -0.13}, "lines": [{"line": "Si 2p3/2", "atom": "Si1", "which_is": "surface Si bonded to H and 3 N", "atoms_like_it_with_itself": 1, "bond_lengths_ang": {"H": [1.47], "N": [1.63, 1.78, 1.88]}, "height_over_the_clean_face's_outermost_heavy_atom_ang": -0.2, "binding_energy_eV": {"r²SCAN": 106.06, "HSE06": 106.07, "PBEsol": 106.04}, "shifts": [{"from": "the substrate's own line", "eV": {"r²SCAN": -0.75, "HSE06": -0.74, "PBEsol": -0.69}, "initial-state_part_in_r²SCAN_eV": -0.87, "final-state_part_in_r²SCAN_eV": 0.12}], "in_r²SCAN": {"bader_charge_without_and_with_the_hole_e": [2.94, 2.67], "correction_for_the_hole's_images_already_included_eV": 1.83}}, {"line": "N 1s", "atom": "N2", "which_is": "surface N bonded to H and 2 Si", "atoms_like_it_with_itself": 1, "bond_lengths_ang": {"H": [1.02], "Si": [1.67, 1.77]}, "height_over_the_clean_face's_outermost_heavy_atom_ang": -0.3, "binding_energy_eV": {"r²SCAN": 404.28, "HSE06": 404.33, "PBEsol": 404.32}, "shifts": [{"from": "the substrate's own line", "eV": {"r²SCAN": 1.64, "HSE06": 1.67, "PBEsol": 1.51}, "initial-state_part_in_r²SCAN_eV": 1.28, "final-state_part_in_r²SCAN_eV": 0.36}], "in_r²SCAN": {"bader_charge_without_and_with_the_hole_e": [-1.96, -1.56], "correction_for_the_hole's_images_already_included_eV": 1.8}}], "agreement_of_the_functionals": {"shifts_whose_sign_they_agree_on": 2, "shifts_whose_sign_they_disagree_on": 0, "their_mean_span": "0.11 eV, or 9% of the shifts' mean size"}, "clean_face's_top_atoms'_binding_energies_in_r²SCAN_eV": ["N bonded to 3 Si, 0.0 Å deep: 404.16", "Si bonded to 3 N, 0.5 Å deep: 107.24", "N bonded to 2 Si, 0.2 Å deep: 401.74", "Si bonded to 4 N, 1.6 Å deep: 106.64", "N bonded to 3 Si, 1.7 Å deep: 402.12", "N bonded to 3 Si, 1.7 Å deep: 402.98"], "structure": {"about": "In Å, with z along the outward normal. The atoms with lines are numbered, and the rest of the species and the slab's nearest atoms follow.", "cell_ang": [[13.158, 0.0, 0.0], [-6.579, 11.395, 0.0], [0.0, 0.0, 19.0]], "atoms": ["Si1 0.00 0.00 0.00", "N2 -1.94 2.67 -0.09", "H -1.22 2.68 0.63", "H 0.30 0.90 1.13", "N 0.62 -1.51 -0.05", "Si -2.71 1.20 -0.31", "Si -1.40 3.54 -1.52", "N 0.25 0.92 -1.50", "N -1.86 -0.15 0.18", "N -3.84 1.28 -1.54", "N 0.29 3.70 -1.46", "N -2.09 5.13 -1.53", "N -1.94 2.72 -2.97", "Si 0.97 -2.32 -1.44", "Si -0.15 0.08 -2.96", "Si 1.32 2.28 -1.45", "Si -2.71 -1.56 -0.30", "N 2.27 2.35 -0.07", "N 0.56 -1.49 -2.98", "Si -2.92 1.29 -3.02", "N -1.90 -0.10 -2.96", "Si -2.78 6.09 -0.30", "N -2.06 -2.48 -1.56"]}, "run_times": ["the ground state of a slab in VASP, in PBEsol and then r²SCAN and then HSE06, with its answer to a field (125 atoms): 995 s on 16 vCPUs (AMD EPYC).", "a core hole of a slab in VASP, in PBEsol and then r²SCAN and then HSE06, 2 runs (125 atoms): 635 to 972 s each on 16 vCPUs (AMD EPYC)."]}